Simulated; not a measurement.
{"formula": "NbO2Br", "space_group": "Pnma", "property": "Bader charges", "method": {"name": "r²SCAN+rVV10, with Bader's analysis of the density", "program": "our DFT code", "known_error": "In our tests on over 100 crystals, our DFT code's and VASP's mean charges of an element differed by 0.01 e in the median, and by about 0.3 e at most, in perchlorates, where our DFT code's match a calculation with all the electrons."}, "notes": ["Sites are numbered by element in the order of the structure's list, and are given only where an element's atoms differ by 0.05 e or more.", "A Bader charge is not an oxidation state: in a salt it's usually smaller, and in an alloy it also counts how the atoms share the space.", "Our own script averages the atoms' charges, and gives any maximum of the density on a bond between two like atoms of a non-metal or metalloid to those atoms.", "The remaining notes are on the crystal's structure and ground state.", "The gap in r²SCAN+rVV10 is typically 20 to 30% too narrow, by our tests."], "values": {"mean_charges_e": {"Nb": 2.76, "O": -1.13, "Br": -0.51}, "charges_of_unlike_sites_e": {"O1": -1.09, "O2": -1.16}, "mean_basin_volumes_Å3": {"Nb": 9.6, "O": 13.1, "Br": 33.3}}, "structure": {"cell": {"a": 19.38, "b": 3.678, "c": 3.883}, "sites": [["Nb", "4c", 0.0734, 0.25, 0.0374], ["O", "4c", 0.0814, 0.25, 0.4982], ["O", "4c", 0.4663, 0.25, 0.4846], ["Br", "4c", 0.3205, 0.25, 0.4943]], "relaxed_in": "r²SCAN+rVV10", "starting_structure": "a calculated one, made by putting other elements into a structure from the Materials Project or the Crystallography Open Database and relaxing it with the learned potential PET-OMat"}, "ground_state": {"method": "r²SCAN+rVV10", "program": "our DFT code", "energy_above_hull_meV_per_atom": 0, "magnetic_order": "none"}, "run_times": {"this_property": ["Our DFT code, r²SCAN+rVV10 single point with Bader charges (16 atoms, 160 k-points): 12 s on 16 vCPUs (Intel Xeon)."]}}